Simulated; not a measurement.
{"formula": "Ba2YAg5S6", "space_group": "C2/m", "property": "dielectric response", "method": {"name": "r²SCAN perturbation theory, at 0 K", "program": "dft", "known_error": "In our tests against measurements, in r²SCAN, electronic permittivities over 5, in transition metals' compounds, were typically 16% too high (12 crystals), and static ones under 20 in those compounds were 13% off (10, mostly measured at room temperature)."}, "notes": ["The indices and the reflectance, at normal incidence, hold well below the gap and above the vibrations, and the polarisability is by Clausius and Mossotti's relation. A single permittivity is a mean over directions, and the single index and the reflectance follow from the mean electronic permittivity. The principal indices are listed lowest first, and the birefringence is their spread.", "Tensors have x along a and y in the plane of a and b, and a Born tensor is that of the atom at its site's listed position, with a row for each direction of the field. An element's sites are numbered in the structure's order.", "The listed frequencies are harmonic, at Γ and transverse, with each degenerate set given once. Stability away from Γ wasn't calculated.", "The remaining notes are on the crystal's structure and ground state.", "r²SCAN puts Cu's and Ag's filled d levels too high, so such a compound's gap is typically 0.6 to 1.1 eV too narrow, and can close."], "caution": "Some of these results are doubtful; see the notes after them.", "values": {"static_permittivity": 14.4, "electronic_permittivity": 6.46, "ionic_permittivity": 7.96, "refractive_index": 2.54, "principal_refractive_indices": [2.495, 2.536, 2.593], "birefringence": 0.098, "reflectance_below_the_gap": 0.189, "electronic_polarisability_Å3_per_formula_unit": 50.2, "static_permittivity_tensor": [[14.2, 0, -0.7], [0, 14.6, 0], [-0.7, 0, 14.4]], "electronic_permittivity_tensor": [[6.46, 0, 0.08], [0, 6.22, 0], [0.08, 0, 6.7]], "born_charges_e": [{"site": "Ag1", "mean": 0.72, "tensor": [[0.99, 0, 0.4], [0, 0.39, 0], [0.11, 0, 0.79]]}, {"site": "Ag2", "mean": 0.88, "tensor": [[0.88, 0, -0.17], [0, 0.95, 0], [-0.1, 0, 0.81]]}, {"site": "Ag3", "mean": 1.14, "tensor": [[1.02, 0, 0.04], [0, 1.17, 0], [0.13, 0, 1.22]]}, {"site": "Ba", "mean": 2.89, "tensor": [[3.2, 0, 0.23], [0, 2.74, 0], [0.2, 0, 2.74]]}, {"site": "Y", "mean": 3.93, "tensor": [[2.68, 0, 0.1], [0, 4.4, 0], [0.18, 0, 4.7]]}, {"site": "S1", "mean": -2.59, "tensor": [[-2.44, 0, 0.18], [0, -2.86, 0], [0.16, 0, -2.46]]}, {"site": "S2", "mean": -2.15, "tensor": [[-2.19, 0, -0.2], [0, -2.08, 0], [-0.08, 0, -2.19]]}, {"site": "S3", "mean": -2.5, "tensor": [[-2.31, 0, -0.32], [0, -2.31, 0], [-0.45, 0, -2.86]]}], "infrared_active_frequencies_cm-1": [32, 38, 67, 68, 75, 79, 86, 86, 103, 117, 121, 126, 165, 166, 170, 203, 213, 226, 231, 261, 325], "permittivity_that_each_adds": [0.21, 0.16, 0.0, 0.03, 0.12, 0.0, 0.01, 0.05, 0.52, 0.65, 0.08, 0.47, 1.52, 1.8, 0.68, 0.22, 0.51, 0.1, 0.72, 0.02, 0.07], "other_optical_frequencies_cm-1": [39, 49, 54, 58, 73, 78, 86, 94, 100, 175, 184, 188, 199, 223, 232, 247, 278, 289], "highest_polar_longitudinal_frequency_cm-1": 334}, "structure": {"cell": {"a": 13.945, "b": 4.183, "c": 11.222, "beta": 95.14}, "sites": [["Ag", "2a", 0, 0, 0], ["Ag", "4i", 0.0185, 0, 0.2521], ["Ag", "4i", 0.3558, 0, 0.0421], ["Ba", "4i", 0.2537, 0, 0.7036], ["Y", "2d", 0, 0.5, 0.5], ["S", "4i", 0.1253, 0, 0.4527], ["S", "4i", 0.1586, 0, 0.1007], ["S", "4i", 0.4126, 0, 0.2674]], "relaxed_in": "r²SCAN", "starting_structure": "a calculated one from the Materials Project"}, "ground_state": {"method": "r²SCAN", "program": "dft", "energy_above_hull_meV_per_atom": 0, "magnetic_order": "none"}, "notes_on_the_results": {"notes": ["The k-mesh may be coarse for the vibrations. It wasn't refined further, since a small error in their forces would change the static permittivity by under 4%.", "Of the 7.96 that the ions add to the mean permittivity, 1.80 comes from the vibration at 166 cm⁻¹ (kinetic energy 72% S and 25% Y), 1.52 from that at 165 cm⁻¹ (70% S and 17% Ag) and 0.72 from that at 231 cm⁻¹ (77% S and 15% Y). The lowest vibration that adds 0.1 or more is at 32 cm⁻¹ (85% Ag), and adds 0.21. The polar vibrations' mean frequency, weighted by what each adds and taken over inverse squares, is 109 cm⁻¹.", "The lowest optical vibration's kinetic energy is 85% Ag, and the highest one's 76% S and 23% Ag.", "The structure's symmetry forbids piezoelectricity."]}, "run_times": {"this_property": ["r²SCAN DFPT Γ-point phonons, permittivity and Born charges with their ground state (14 atoms, 60 k-points, 336-point k-mesh for the field's response in a reduced basis): 15 min on 16 vCPUs (AMD EPYC)."]}}